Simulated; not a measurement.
{"formula": "LiSnF5", "space_group": "C2/c", "property": "orbital make-up of the electronic states", "method": {"name": "r²SCAN, with Löwdin's projections of the states", "program": "our DFT code", "known_error": "In our tests on 61 crystals, our DFT code and VASP agreed within 0.05 eV on a centre and 1 point on a share nine times in ten, but another choice of orbitals often changes a share by 10 to 60% of itself, and typically moves a centre by 0.1 eV, or by 0.3 for an early metal's d and 0.7 for a metal's p."}, "notes": ["Our DFT code projects the states on free atoms' orbitals, made orthogonal by Löwdin's method, and our own script averages over energy, so counts and shares are approximate.", "A shell's centre is the mean energy of the middle 80% of its filled states, over all its element's atoms, and its marks are the means around their 10% and 90% points. Its count includes its share of the bonds, so a formally empty shell has one too.", "What a shell has below the lowest energy that is counted, as in the 2s bands of N, O and F, is left out, so its count can be short.", "Energies are from the valence-band top, and states are counted down to −12 eV, or −17 for Sn 5s. A shell may have gaps between its marks, so its centre is a mean and needn't be a level. Weight in a distant band can pull a mark far out, and the centre too.", "The shares of the highest filled and the lowest empty state are means over any states that are degenerate with them. Those within 0.3 eV can differ, since a flatter band nearby can outweigh that state.", "The rest of the states lies in shells that aren't named, such as most elements' outer s, or in no orbital, as between the atoms. Most metals' empty p shells aren't projected on, so their neighbours' counts and shares take in part of that weight.", "These states are calculated without spin–orbit coupling, which would split Sn 5p.", "The remaining notes are on the crystal's structure and ground state.", "The gap of a halide in r²SCAN is typically 25 to 35% too narrow, by our tests."], "structure": {"cell": {"a": 8.201, "b": 7.079, "c": 7.886, "beta": 119.65}, "sites": [["Li", "4e", 0, 0.4248, 0.25], ["Sn", "4a", 0, 0, 0], ["F", "4e", 0, 0.9208, 0.25], ["F", "8f", 0.0381, 0.2612, 0.453], ["F", "8f", 0.231, 0.4583, 0.8512]], "relaxed_in": "r²SCAN", "starting_structure": "a calculated one from the Alexandria database"}, "values": {"filled_shells": {"Sn 5s": {"electrons_per_atom": 0.5, "centre_eV": -5.45, "lower_mark_eV": -6.1, "upper_mark_eV": -3.7}, "Sn 5p": {"electrons_per_atom": 0.7, "centre_eV": -2.9, "lower_mark_eV": -4.6, "upper_mark_eV": -1.3}, "F 2p": {"electrons_per_atom": 5.6, "centre_eV": -1.32, "lower_mark_eV": -3.5, "upper_mark_eV": -0.3}}, "shares_within_0.3_eV_of_the_valence_band_top_percent": {"F 2p": 99}, "shares_within_0.3_eV_of_the_conduction_band_bottom_percent": {"Sn 5s": 45, "F 2p": 21, "Sn 5p": 1, "the rest": 33}, "shares_of_the_highest_filled_state_percent": {"F 2p": 100}, "shares_of_the_lowest_empty_state_percent": {"Sn 5s": 43, "F 2p": 19, "the rest": 38}}, "ground_state": {"method": "r²SCAN", "program": "our DFT code", "energy_above_hull_meV_per_atom": 8, "magnetic_order": "none"}, "run_times": {"this_property": ["Our DFT code, r²SCAN single point with density of states (14 atoms, 5×5×5 k-mesh, 11×11×11 k-mesh for the density of states): 37 s on 16 vCPUs (Intel Xeon)."]}}